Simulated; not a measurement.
{"formula": "FeNi2PdPt", "space_group": "P2_1/m", "property": "band gap", "method": {"name": "HSE06, without phonons or spin–orbit coupling", "program": "dft", "known_error": "In our tests HSE06 closed several narrow gaps, of up to 0.3 eV, and an optical one of 0.75 eV. A zero can also be false where the real crystal has a lower symmetry."}, "notes": ["The remaining notes are on the crystal's structure and ground state.", "r²SCAN puts the magnetic metals Cr, Fe and Co too low in energy beside many of their compounds, so one that has been made can seem unstable, most of all where that element is among its competing phases.", "r²SCAN can give a metal moments that are too large, or that the real one lacks, and can choose the wrong order."], "structure": {"cell": {"a": 4.463, "b": 4.265, "c": 7.104, "beta": 107.99}, "sites": [["Fe", "2e", 0.237, 0.25, 0.3195], ["Ni", "2e", 0.4093, 0.25, 0.6765], ["Ni", "2e", 0.8293, 0.25, 0.497], ["Pd", "2e", 0.6184, 0.25, 0.1184], ["Pt", "2e", -0.0011, 0.25, 0.8736]], "relaxed_in": "r²SCAN", "starting_structure": "a calculated one from the Alexandria database"}, "values": {"band_gap_eV": 0.0}, "ground_state": {"method": "r²SCAN", "program": "dft", "energy_above_hull_meV_per_atom": 100, "band_gap_eV": 0.0, "band_gap_with_spin_orbit_eV": 0.0, "magnetic_order": "ferromagnetic"}, "notes_on_the_results": {"notes": ["Neither spin has a gap at the Fermi level in HSE06."]}, "run_times": {"this_property": ["HSE06 single point with band energies (10 atoms, 120 k-points, bands at 15 k-points, spin-polarised): 4.8 min on 16 vCPUs (Intel Xeon).", "HSE06 single point (10 atoms, 120 k-points, spin-polarised): 1.8 min on 16 vCPUs (Intel Xeon).", "Together these used 1.8 vCPU-hours."]}}